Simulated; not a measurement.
{"material": "CuPd(110) on Ti-ended TiB₂(0001) (aluminium diboride structure)", "family": "metal films on borides", "design": {"metal": "CuPd(110)", "substrate": "TiB2(0001):Ti"}, "interface": "CuPd(110) on Ti-ended TiB₂(0001) (aluminium diboride structure)", "metal_structure": "caesium chloride", "model": "A clean film on a clean face, at 0 K. It is strained to a common cell with at least six of its atoms to a layer, and never to a smaller one or a multiple of that, even where the two lattices match, so it usually meets the face at many different sites. The work of adhesion is the work to part them, or twice the metal's surface energy if that is less. The contact angle follows from it by the Young–Dupré equation.", "method": "r²SCAN+rVV10 with PAW at 450 eV, in the DFT code. The learned potential PET-MAD searched for the face's reconstruction and the film's placing, and DFT relaxed the lowest that it found, with the ceramic's lower half held and the film's outer layers rigid. There is no dipole correction. Each material's crystal and surface energy, and an insulator's band edges, were calculated once beforehand, and aren't among this design's timed runs.", "check_against_measurements": {"summary": "The work of adhesion was compared with published wetting, mostly read at second hand (Samsonov 1973, Passerone 2006 and 2007, and others). Nearly all is of liquid drops, whose works were divided by 0.78, the median ratio of the liquids' measured tensions to the calculated surface energies. On 18 pairs, changes were 1.21 J/m² off, against 1.36 for predicting none. All 18 were calculated to wet fully, though 13 were measured at over 90°, perhaps on oxidised faces. Each value is then twice the metal's surface energy, whatever the substrate. With one disputed pair, Cu on TiB₂, the method is no better than predicting no change. The height is unchecked. Those pairs are all on TiB₂, ZrB₂ and HfB₂, so the other borides are unchecked, as are films of Sb, Bi and compounds.", "properties": {"work of adhesion": {"bar": "missed, with an error in a change of 1.21 J/m² where at most 0.45 was allowed, and 55% of signs right where 80% were needed", "least_change_taken_as_resolved": "1.3 J/m²"}}}, "warnings": ["The film is perfectly ordered, and none of its elements is let gather at a face. Its contact angle is only formal."], "caution": "Some of these results are doubtful; see the notes after them.", "work_of_adhesion_J_per_m2": 3.9, "work_to_part_J_per_m2": 4.92, "work_to_part_before_sides_relax_J_per_m2": 5.04, "work_to_part_by_PET_MAD_J_per_m2": 4.52, "given_back_as_sides_relax_J_per_m2": {"film": 0.1, "ceramic": 0.02}, "contact_angle_degrees": 0, "metal_surface_energy_J_per_m2": 1.95, "ceramic_surface_energy_mean_of_both_faces_J_per_m2": 4.68, "first_layer_above_highest_ceramic_atom_angstrom": 2.15, "first_layer_to_nearest_ceramic_atom": {"Cu–Ti": {"least_angstrom": 2.45, "mean_angstrom": 2.53, "film_atoms": 6, "film_atoms_near_the_least": 6, "near_means_within_angstrom": 0.35}, "Cu–B": {"least_angstrom": 3.7, "mean_angstrom": 3.77, "film_atoms": 6, "film_atoms_near_the_least": 6, "near_means_within_angstrom": 0.35}, "Pd–Ti": {"least_angstrom": 2.39, "mean_angstrom": 2.47, "film_atoms": 6, "film_atoms_near_the_least": 6, "near_means_within_angstrom": 0.35}, "Pd–B": {"least_angstrom": 3.71, "mean_angstrom": 3.76, "film_atoms": 6, "film_atoms_near_the_least": 6, "near_means_within_angstrom": 0.35}}, "in_the_top_angstrom_of_a_cell_of_the_bare_face": "1 Ti", "area_angstrom2": 79.1, "film_principal_strains": [0.0401, 0.0191], "angle_as_laid_between_film_shortest_in_plane_bond_and_face_shortest_repeat_degrees": 19.1, "k_mesh": [5, 2, 1], "crystals": ["CuPd is indexed in Pm-3m, with a = 2.966 Å, as DFT relaxed it. It started from the Crystallography Open Database's entry 9008813, which PET-MAD relaxed first."], "structure_relaxed_by_PET_MAD": {"cell_angstrom": [[4.534, 2.618, 0.0], [-7.556, 13.088, 0.0], [0.0, 0.0, 27.399]], "elements": ["Ti", "Ti", "Ti", "Ti", "Ti", "Ti", "Ti", "Ti", "Ti", "Ti", "B", "B", "B", "B", "B", "B", "B", "B", "B", "B", "B", "B", "B", "B", "B", "B", "B", "B", "B", "B", "Ti", "Ti", "Ti", "Ti", "Ti", "Ti", "Ti", "Ti", "Ti", "Ti", "B", "B", "B", "B", "B", "B", "B", "B", "B", "B", "B", "B", "B", "B", "B", "B", "B", "B", "B", "B", "Ti", "Ti", "Ti", "Ti", "Ti", "Ti", "Ti", "Ti", "Ti", "Ti", "B", "B", "B", "B", "B", "B", "B", "B", "B", "B", "B", "B", "B", "B", "B", "B", "B", "B", "B", "B", "Pd", "Pd", "Pd", "Pd", "Pd", "Pd", "Cu", "Cu", "Cu", "Cu", "Cu", "Cu", "Pd", "Pd", "Pd", "Pd", "Pd", "Pd", "Cu", "Cu", "Cu", "Cu", "Cu", "Cu", "Pd", "Pd", "Pd", "Pd", "Pd", "Pd", "Cu", "Cu", "Cu", "Cu", "Cu", "Cu", "Pd", "Pd", "Pd", "Pd", "Pd", "Pd", "Cu", "Cu", "Cu", "Cu", "Cu", "Cu"], "positions_angstrom": [[-6.089, 10.485, 13.464], [-4.543, 13.088, 13.436], [-4.503, 7.896, 13.438], [-3.038, 10.43, 13.442], [-3.013, 5.233, 13.438], [-1.469, 7.846, 13.471], [-1.524, 2.565, 13.436], [-0.04, 5.246, 13.464], [-7.517, 13.083, 13.465], [1.535, 2.669, 13.435], [-1.517, 11.344, 11.892], [-4.542, 11.338, 11.888], [0.009, 8.734, 11.886], [-3.012, 8.727, 11.875], [1.505, 6.104, 11.888], [-1.508, 6.108, 11.875], [3.032, 3.488, 11.861], [-0.007, 3.492, 11.882], [-3.027, 13.96, 11.872], [1.515, 0.881, 11.875], [-4.542, 9.6, 11.877], [-3.031, 12.208, 11.884], [-3.013, 6.987, 11.889], [-1.502, 9.6, 11.893], [-1.515, 4.356, 11.877], [0.003, 6.982, 11.875], [0.009, 1.745, 11.881], [1.502, 4.366, 11.863], [-6.049, 12.218, 11.872], [3.029, 1.749, 11.885], [-6.047, 10.469, 10.266], [-4.534, 13.087, 10.266], [-4.532, 7.854, 10.27], [-3.022, 10.471, 10.27], [-3.022, 5.238, 10.268], [-1.508, 7.856, 10.267], [-1.512, 2.618, 10.265], [-0.002, 5.236, 10.264], [0.002, 0.002, 10.262], [1.512, 2.619, 10.264], [-1.511, 11.343, 8.652], [-4.534, 11.343, 8.652], [0.0, 8.725, 8.652], [-3.022, 8.725, 8.652], [1.511, 6.108, 8.652], [-1.511, 6.108, 8.652], [3.022, 3.49, 8.652], [-0.0, 3.49, 8.652], [-3.022, 13.96, 8.652], [1.511, 0.872, 8.652], [-4.534, 9.598, 8.652], [-3.022, 12.216, 8.652], [-3.022, 6.98, 8.652], [-1.511, 9.598, 8.652], [-1.511, 4.363, 8.652], [0.0, 6.98, 8.652], [0.0, 1.745, 8.652], [1.511, 4.363, 8.652], [-6.045, 12.216, 8.652], [3.023, 1.745, 8.652], [-6.045, 10.47, 6.996], [-4.534, 13.088, 6.996], [-4.534, 7.853, 6.996], [-3.022, 10.47, 6.996], [-3.022, 5.235, 6.996], [-1.511, 7.853, 6.996], [-1.511, 2.618, 6.996], [-0.0, 5.235, 6.996], [0.0, 0.0, 6.996], [1.511, 2.618, 6.996], [-1.511, 11.343, 5.5], [-4.534, 11.343, 5.5], [0.0, 8.725, 5.5], [-3.022, 8.725, 5.5], [1.511, 6.108, 5.5], [-1.511, 6.108, 5.5], [3.022, 3.49, 5.5], [-0.0, 3.49, 5.5], [-3.022, 13.96, 5.5], [1.511, 0.872, 5.5], [-4.534, 9.598, 5.5], [-3.022, 12.215, 5.5], [-3.022, 6.98, 5.5], [-1.511, 9.598, 5.5], [-1.511, 4.363, 5.5], [0.0, 6.98, 5.5], [0.0, 1.745, 5.5], [1.511, 4.363, 5.5], [-6.045, 12.215, 5.5], [3.023, 1.745, 5.5], [3.21, 6.211, 15.621], [-1.799, 17.358, 15.616], [0.414, 7.003, 15.601], [-0.535, 12.275, 15.608], [1.926, 11.254, 15.61], [-3.496, 13.963, 15.597], [2.554, 8.723, 15.638], [5.644, 7.071, 15.614], [-0.196, 9.518, 15.692], [-1.097, 14.852, 15.631], [1.568, 14.044, 15.7], [-4.225, 16.484, 15.603], [4.043, 7.888, 17.708], [2.228, 3.93, 17.803], [1.238, 9.173, 17.762], [0.167, 14.383, 17.775], [-1.568, 10.466, 17.69], [-2.613, 15.675, 17.711], [1.768, 6.568, 17.753], [4.492, 5.241, 17.691], [3.494, 10.483, 17.658], [-2.082, 13.068, 17.662], [0.7, 11.778, 17.812], [-0.343, 17.0, 17.743], [3.099, 5.884, 19.802], [-1.687, 17.664, 19.802], [0.328, 7.193, 19.802], [-0.679, 12.428, 19.802], [2.092, 11.12, 19.802], [-3.45, 13.737, 19.802], [2.595, 8.502, 19.802], [5.366, 7.193, 19.802], [-0.175, 9.811, 19.802], [-1.183, 15.046, 19.802], [1.588, 13.737, 19.802], [-3.954, 16.355, 19.802], [3.981, 7.848, 21.899], [2.217, 3.921, 21.899], [1.21, 9.156, 21.899], [0.202, 14.392, 21.899], [-1.561, 10.465, 21.899], [-2.568, 15.7, 21.899], [1.714, 6.539, 21.899], [4.484, 5.23, 21.899], [3.477, 10.465, 21.899], [-2.064, 13.083, 21.899], [0.706, 11.774, 21.899], [-0.301, 17.009, 21.899]]}, "structure_relaxed_by_DFT": {"cell_angstrom": [[4.534, 2.618, 0.0], [-7.556, 13.088, 0.0], [0.0, 0.0, 27.399]], "elements": ["Ti", "Ti", "Ti", "Ti", "Ti", "Ti", "Ti", "Ti", "Ti", "Ti", "B", "B", "B", "B", "B", "B", "B", "B", "B", "B", "B", "B", "B", "B", "B", "B", "B", "B", "B", "B", "Ti", "Ti", "Ti", "Ti", "Ti", "Ti", "Ti", "Ti", "Ti", "Ti", "B", "B", "B", "B", "B", "B", "B", "B", "B", "B", "B", "B", "B", "B", "B", "B", "B", "B", "B", "B", "Ti", "Ti", "Ti", "Ti", "Ti", "Ti", "Ti", "Ti", "Ti", "Ti", "B", "B", "B", "B", "B", "B", "B", "B", "B", "B", "B", "B", "B", "B", "B", "B", "B", "B", "B", "B", "Pd", "Pd", "Pd", "Pd", "Pd", "Pd", "Cu", "Cu", "Cu", "Cu", "Cu", "Cu", "Pd", "Pd", "Pd", "Pd", "Pd", "Pd", "Cu", "Cu", "Cu", "Cu", "Cu", "Cu", "Pd", "Pd", "Pd", "Pd", "Pd", "Pd", "Cu", "Cu", "Cu", "Cu", "Cu", "Cu", "Pd", "Pd", "Pd", "Pd", "Pd", "Pd", "Cu", "Cu", "Cu", "Cu", "Cu", "Cu"], "positions_angstrom": [[-6.081, 10.472, 13.444], [-4.53, 13.09, 13.418], [-4.521, 7.896, 13.418], [-3.033, 10.423, 13.417], [-3.032, 5.226, 13.417], [-1.483, 7.851, 13.447], [-1.527, 2.585, 13.423], [-0.045, 5.251, 13.442], [-7.52, 13.074, 13.446], [1.524, 2.647, 13.423], [-1.516, 11.342, 11.883], [-4.54, 11.337, 11.887], [0.003, 8.73, 11.882], [-3.018, 8.722, 11.869], [1.504, 6.104, 11.881], [-1.512, 6.108, 11.877], [3.028, 3.487, 11.876], [-0.006, 3.491, 11.887], [-3.026, 13.96, 11.875], [1.513, 0.874, 11.88], [-4.541, 9.598, 11.87], [-3.029, 12.208, 11.882], [-3.02, 6.983, 11.886], [-1.508, 9.596, 11.882], [-1.516, 4.358, 11.879], [-0.001, 6.979, 11.874], [0.003, 1.742, 11.886], [1.502, 4.364, 11.877], [-6.048, 12.214, 11.878], [3.027, 1.747, 11.882], [-6.048, 10.469, 10.266], [-4.534, 13.087, 10.27], [-4.535, 7.852, 10.271], [-3.023, 10.47, 10.271], [-3.024, 5.235, 10.27], [-1.51, 7.853, 10.266], [-1.511, 2.616, 10.269], [-0.003, 5.234, 10.267], [0.001, -0.0, 10.267], [1.509, 2.618, 10.27], [-1.511, 11.343, 8.652], [-4.534, 11.343, 8.652], [0.0, 8.725, 8.652], [-3.022, 8.725, 8.652], [1.511, 6.108, 8.652], [-1.511, 6.108, 8.652], [3.022, 3.49, 8.652], [0.0, 3.49, 8.652], [-3.022, 13.96, 8.652], [1.511, 0.872, 8.652], [-4.534, 9.598, 8.652], [-3.022, 12.216, 8.652], [-3.022, 6.98, 8.652], [-1.511, 9.598, 8.652], [-1.511, 4.363, 8.652], [0.0, 6.98, 8.652], [0.0, 1.745, 8.652], [1.511, 4.363, 8.652], [-6.045, 12.216, 8.652], [3.023, 1.745, 8.652], [-6.045, 10.47, 6.996], [-4.534, 13.088, 6.996], [-4.534, 7.853, 6.996], [-3.022, 10.47, 6.996], [-3.022, 5.235, 6.996], [-1.511, 7.853, 6.996], [-1.511, 2.618, 6.996], [0.0, 5.235, 6.996], [0.0, 0.0, 6.996], [1.511, 2.618, 6.996], [-1.511, 11.343, 5.5], [-4.534, 11.343, 5.5], [0.0, 8.725, 5.5], [-3.022, 8.725, 5.5], [1.511, 6.108, 5.5], [-1.511, 6.108, 5.5], [3.022, 3.49, 5.5], [0.0, 3.49, 5.5], [-3.022, 13.96, 5.5], [1.511, 0.872, 5.5], [-4.534, 9.598, 5.5], [-3.022, 12.215, 5.5], [-3.022, 6.98, 5.5], [-1.511, 9.598, 5.5], [-1.511, 4.363, 5.5], [0.0, 6.98, 5.5], [0.0, 1.745, 5.5], [1.511, 4.363, 5.5], [-6.045, 12.215, 5.5], [3.023, 1.745, 5.5], [3.246, 6.142, 15.612], [-1.824, 17.438, 15.617], [0.441, 7.067, 15.558], [-0.515, 12.36, 15.585], [1.91, 11.186, 15.567], [-3.525, 13.898, 15.559], [2.622, 8.672, 15.583], [5.654, 7.119, 15.567], [-0.24, 9.551, 15.662], [-1.173, 14.91, 15.578], [1.615, 14.02, 15.661], [-4.215, 16.447, 15.56], [4.053, 7.886, 17.633], [2.22, 3.916, 17.73], [1.234, 9.153, 17.668], [0.168, 14.378, 17.678], [-1.573, 10.467, 17.625], [-2.632, 15.672, 17.632], [1.771, 6.561, 17.688], [4.48, 5.235, 17.675], [3.48, 10.478, 17.614], [-2.084, 13.07, 17.62], [0.704, 11.761, 17.751], [-0.348, 16.978, 17.684], [3.1, 5.887, 19.705], [-1.686, 17.666, 19.705], [0.329, 7.196, 19.705], [-0.678, 12.431, 19.705], [2.092, 11.122, 19.705], [-3.449, 13.74, 19.705], [2.596, 8.505, 19.705], [5.367, 7.196, 19.705], [-0.174, 9.813, 19.705], [-1.182, 15.049, 19.705], [1.589, 13.74, 19.705], [-3.952, 16.357, 19.705], [3.982, 7.85, 21.802], [2.218, 3.924, 21.802], [1.211, 9.159, 21.802], [0.203, 14.394, 21.802], [-1.56, 10.468, 21.802], [-2.567, 15.703, 21.802], [1.715, 6.542, 21.802], [4.485, 5.233, 21.802], [3.478, 10.468, 21.802], [-2.063, 13.086, 21.802], [0.707, 11.777, 21.802], [-0.3, 17.012, 21.802]]}, "work_of_adhesion_is_capped": "The calculated work to part is larger than the metal's own work of cohesion, so the work of adhesion is the latter. The work to part is the interface's, and a margin of under about 0.1 J/m² doesn't settle which would break first.", "notes_on_the_results": {"known_limit": "The work to part is the strained film's, while the metal's surface energy is the unstrained one. The contact angle, the cap on the work of adhesion and any interface energy therefore mix the two, and may be biased where the strain changes the film's area by over 5%, as it does in this cell. The size of that bias wasn't calculated. "}, "run_times": ["search of a film's placings with PET-MAD (138 atoms): 88 s on 16 vCPUs (AMD EPYC).", "r²SCAN+rVV10 relaxation of a slab, 5 runs (48 to 138 atoms): 31 to 473 s each on 16 vCPUs (AMD EPYC, Intel Xeon)."]}